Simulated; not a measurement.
{"formula": "PbTiO3", "space_group": "P4mm", "property": "a dopant's or impurity's charge states, levels and formation energy", "of": {"defect": "interstitial K"}, "series": ["Guests between the atoms in PbTiO3 (P4mm)", "K between the atoms in different crystals"], "results": {"r²SCAN": {"method": {"name": "r²SCAN supercell at one k-point, searched from several starting structures in PBEsol, corrected for its size, and set against HSE06's band edges, with the energies of the states that are stable or nearly so from a larger supercell of 115 atoms", "program": "VASP 6.6.1 for the supercells and the alignment of the band edges, and our DFT code for the host's permittivities, gap in HSE06 and competing phases, with our own scripts for the search, the relaxations and the size correction", "known_error": "As it's run here, against 10 measured levels of interstitials (all in Si or Ge), this method was 0.08 eV off on average, or 7% of the gap (18% at worst), where guessing mid-gap is 27% off. Any that it didn't find in the gap (2) count as at its edge. That passed our mark. The tests of the method as it's run here weren't blind: the calculation, and our rules for which values count, were refined after results on those cases had been seen, though nothing was fitted to them. Formation energies were checked only for 8 interstitial 3d metals in Si, and were 0.43 eV (16%) from measured ones on average, and mostly too low.", "formation_energies": "They are VASP's, all lowered by 0.04 eV, which is our DFT code's difference from it on single points at a charge of +1, each with its own elements. That is because VASP's PAW files here are lighter."}, "values": {"host_band_gap_in_HSE06_eV": 3.06, "stable_charges": [1, 0], "transition_levels": [{"charges": "+1/0", "rests_on": "a hydrogen-like model with r²SCAN's band mass", "above_valence_band_eV": 3.04, "below_conduction_band_eV": 0.01, "kind": "shallow donor"}], "formation_energy_with_fermi_level_at_valence_band_top_eV": {"+1": 2.62, "0": 5.67}, "formation_energy_with_fermi_level_in_mid_gap_eV": 4.15, "growth_for_these_energies": {"favours_the_defect": "most", "chemical_potentials_from_elements_at_0_K_eV": {"K": -1.68}, "in_equilibrium_with": ["elemental Pb", "solid PbO from the Materials Project", "solid K₂Ti₃O₇ (structure by analogy)"]}}, "bader_charges": {"method": "Bader's partition of r²SCAN's density in our DFT code, on VASP's structures and spins, in units of e. They are usually much smaller than formal charges.", "by_the_cell's_charge": {"+1": {"guest": 0.73, "nearest_neighbours": [{"element": "Pb", "count": 1, "mean_charge": 1.34, "in_the_perfect_crystal": 1.43}, {"element": "Ti", "count": 4, "mean_charge": 2.29, "in_the_perfect_crystal": 2.28}, {"element": "O", "count": 8, "mean_charge": -1.22, "in_the_perfect_crystal": -1.22}]}}}, "second_code": {"method": "Our DFT code repeated the stable states in r²SCAN as single points on VASP's structures and spins, with its own PAW files and its own energies of the elements. It then searched each for a lower electronic state, with the spin free and the atoms held. The structures, the band edges, any change in a larger supercell and any hydrogen-like estimate are taken from the first calculation, so those aren't checked.", "formation_energy_from_the_elements_in_mid_gap": {"VASP_eV": 2.5, "dft_eV": 2.47, "difference_as_percent": -1.4}, "search_by_charge": {"+1": "It found no state more than 0.05 eV lower."}}}, "HSE06": {"method": {"name": "HSE06 supercell at one k-point, with the atoms relaxed from where r²SCAN left them after a search in PBEsol, and also from where the other hybrid did, and corrected for its size, with r²SCAN's changes of energy in a larger supercell of 115 atoms", "program": "Our DFT code, after the semilocal runs in VASP 6.6.1, with our own scripts for the search, the relaxations and the size correction", "known_error": "As it's run here, against 9 measured levels of interstitials (all in Si or Ge), this method was 0.13 eV off on average, or 12% of the gap (28% at worst), where guessing mid-gap is 26% off. Any that it didn't find in the gap (2) count as at its edge. That missed our pass mark, since it lacked over a fifth of the levels. It gave no value for 1 more. The tests of the method as it's run here weren't blind: the calculation, and our rules for which values count, were refined after results on those cases had been seen, though nothing was fitted to them."}, "values": {"host_band_gap_eV": 3.12, "stable_charges": [1, 0], "transition_levels": [{"charges": "+1/0", "above_valence_band_eV": 2.75, "below_conduction_band_eV": 0.37}], "capture_of_a_carrier": {"charge_before": 0, "captures": "hole", "zero_phonon_line_eV": 2.75, "relaxation_energy_eV": 0.76, "mean_phonon_energy_meV": 78, "huang_rhys_factor": 9.7, "classical_barrier_to_nonradiative_capture_eV": 1.32, "emission_peak_if_radiative_eV": 1.99, "emission_width_at_300_K_eV": 0.6}}}, "DD-RSH-CAM": {"method": {"name": "DD-RSH-CAM supercell at one k-point, with the atoms relaxed from where r²SCAN left them after a search in PBEsol, and corrected for its size, with r²SCAN's changes of energy in a larger supercell of 115 atoms", "program": "Our DFT code, after the semilocal runs in VASP 6.6.1, with our own scripts for the search, the relaxations and the size correction", "known_error": "As it's run here, against 9 measured levels of interstitials (all in Si or Ge), this method was 0.23 eV off on average, or 20% of the gap (54% at worst), and mostly too high, where guessing mid-gap is 26% off. Any that it didn't find in the gap (2) count as at its edge. That missed our pass mark, since it lacked over a fifth of the levels. It gave no value for 1 more. The tests of the method as it's run here weren't blind: the calculation, and our rules for which values count, were refined after results on those cases had been seen, though nothing was fitted to them."}, "values": {"host_band_gap_eV": 3.86, "stable_charges": [1, 0], "transition_levels": [{"charges": "+1/0", "above_valence_band_eV": 2.81, "below_conduction_band_eV": 1.05}], "capture_of_a_carrier": {"charge_before": 0, "captures": "hole", "zero_phonon_line_eV": 2.81, "relaxation_energy_eV": 0.9, "mean_phonon_energy_meV": 79, "huang_rhys_factor": 11.4, "classical_barrier_to_nonradiative_capture_eV": 1.01, "emission_peak_if_radiative_eV": 1.91, "emission_width_at_300_K_eV": 0.66}}}}, "agreement": "The functionals r²SCAN, HSE06 and DD-RSH-CAM agree that this defect can turn positive (a donor level), and that it is stable at a charge of +1 and 0. A level counts here however deep it is, and needn't dope the crystal. The one level that can be compared is (+1/0): r²SCAN, HSE06 and DD-RSH-CAM put it 99%, 88% and 73% of the way up their gaps, and differ by 26% of the gap. In r²SCAN it is taken as shallow, with a hydrogen-like model's depth. These results aren't independent: the hybrids start from r²SCAN's structures and spins, or from each other's, and try no other charge, and r²SCAN takes HSE06's band edges.", "formation_energy_from_the_elements_in_mid_gap": {"about": "The guest comes from its element at 0 K, and any atom that it replaces returns to its own, so no compound limits their chemical potentials. The Fermi level is in the middle of HSE06's gap, and each method has its own lowest charge there. The elements have r²SCAN's structures and magnetic orders in each method, but for weak moments and moves worth under 0.05 eV, and any change that r²SCAN found in a larger supercell is added in each. Unless it's noted otherwise, the r²SCAN and rev-vdW-DF2 values are VASP's, shifted by our DFT code's difference from it on single points in r²SCAN. The HSE06 value comes from the same code and supercells as its levels, with no dispersion forces. The rev-vdW-DF2 value comes from single points in VASP on r²SCAN's structures and spins, at each charge within 0.5 eV of the lowest in r²SCAN. HSE06's and rev-vdW-DF2's formation energies haven't been checked against measurements.", "r²SCAN": {"program": "VASP, shifted towards our DFT code", "charge": 1, "energy_eV": 2.47}, "HSE06": {"program": "our DFT code", "charge": 1, "energy_eV": 2.71, "by_charge_with_fermi_level_at_valence_band_top_eV": {"+1": 1.15, "0": 3.9}}, "rev-vdW-DF2": {"program": "VASP, shifted towards our DFT code", "charge": 1, "energy_eV": 2.4}, "agreement": {"on_the_sign": "they agree", "spread_eV": 0.31, "spread_as_percent_of_the_mean_size": 12}}, "explaining_quantities": {"about": "These are for the first supercell, and the charges that came out stable, except those whose energy is only an estimate. Each functional relaxes from the last one's structure, and stops once it's predicted to gain under 8 meV more (16 in r²SCAN, after its first step), so distances may be a few hundredths of an Å off its own minimum, or still the last one's. One k-point can split bonds that should be equal, by as much as 6% for a soft centre in a narrow gap, and so a splitting of that size doesn't show a real distortion. A guest's move off its site may be false too. Orbitals are Kohn–Sham ones at the supercell's one k-point, which misses the band edges, and count from that functional's own valence-band top with no correction for the cell's charge, so they aren't transition levels. The nearest atoms needn't all be bonded.", "host_band_edges_on_r²SCAN's_structure_with_the_mean_potentials_aligned": {"r²SCAN": {"valence_band_top_eV": 0.0, "conduction_band_bottom_eV": 2.14}, "HSE06": {"valence_band_top_eV": -0.37, "conduction_band_bottom_eV": 2.69}}, "host_static_permittivity_in_r²SCAN_principal_values": [16.8, 52.2, 52.2], "r²SCAN": {"moments_and_shares": "within VASP's atomic spheres", "by_charge": {"+1": {"nearest_atoms_Å": {"O": [2.41, 2.42, 2.43, 2.43, 2.72, 2.73, 2.74, 2.74], "Pb": [2.58], "Ti": [2.9, 2.91, 2.91]}, "largest_move_of_a_host_atom_Å": 0.89, "the_cell's_moment_μB": 0, "highest_filled_orbital": {"eV": -0.29, "percent_on_the_guest": 4}, "lowest_empty_orbital": {"eV": 2.1, "percent_on_the_guest": 0}}}}, "HSE06": {"moments_and_shares": "Hirshfeld's and Voronoi's, in our DFT code", "by_charge": {"+1": {"nearest_atoms_Å": {"O": [2.41, 2.41, 2.42, 2.43, 2.72, 2.73, 2.74, 2.74], "Pb": [2.61], "Ti": [2.9, 2.91, 2.91]}, "largest_move_of_a_host_atom_Å": 0.87, "the_cell's_moment_μB": 0, "highest_filled_orbital": {"eV": -0.32, "percent_on_the_guest": 4}, "lowest_empty_orbital": {"eV": 3.1, "percent_on_the_guest": 0}}, "0": {"nearest_atoms_Å": {"O": [2.42, 2.42, 2.43, 2.44, 2.72, 2.72, 2.73, 2.73], "Pb": [2.63], "Ti": [2.91, 2.91, 2.92]}, "largest_move_of_a_host_atom_Å": 0.91, "the_cell's_moment_μB": 1, "moment_on_the_guest_μB": 0.0, "highest_filled_orbital": {"eV": 1.7, "percent_on_the_guest": 0}, "lowest_empty_orbital": {"eV": 3.08, "percent_on_the_guest": 0}}}}, "DD-RSH-CAM": {"moments_and_shares": "Hirshfeld's and Voronoi's, in our DFT code", "by_charge": {"+1": {"nearest_atoms_Å": {"O": [2.41, 2.42, 2.43, 2.44, 2.71, 2.72, 2.74, 2.74], "Pb": [2.62], "Ti": [2.91, 2.91, 2.92]}, "largest_move_of_a_host_atom_Å": 0.88, "the_cell's_moment_μB": 0, "highest_filled_orbital": {"eV": -0.26, "percent_on_the_guest": 4}, "lowest_empty_orbital": {"eV": 3.84, "percent_on_the_guest": 0}}, "0": {"nearest_atoms_Å": {"O": [2.42, 2.43, 2.43, 2.44, 2.71, 2.72, 2.72, 2.73], "Pb": [2.65], "Ti": [2.91, 2.91, 2.93]}, "largest_move_of_a_host_atom_Å": 0.93, "the_cell's_moment_μB": 1, "moment_on_the_guest_μB": 0.0, "highest_filled_orbital": {"eV": 0.94, "percent_on_the_guest": 0}, "lowest_empty_orbital": {"eV": 3.76, "percent_on_the_guest": 0}}}}}, "structure": {"host": {"relaxed_in": "r²SCAN", "relaxed_by": "our DFT code", "cell": {"a": 3.842, "c": 4.483}, "sites": [["Pb", "1a", 0, 0, 0], ["Ti", "1b", 0.5, 0.5, 0.4515], ["O", "1b", 0.5, 0.5, 0.8398], ["O", "2c", 0.5, 0, 0.3487]], "starting_structure": "a measured one from the Crystallography Open Database"}, "defect_in_r²SCAN": {"supercell_vectors_Å": [[7.685, -3.842, 4.483], [3.842, 7.685, -4.483], [-3.842, 7.685, 4.483]], "the_16_nearest_atoms_from_the_guest_by_charge_Å": {"+1": [["O", -1.96, 0.02, -1.41], ["O", 1.98, -0.01, -1.4], ["O", 0.05, -2.0, -1.39], ["O", 0.02, 1.96, -1.44], ["Pb", -0.01, -0.08, 2.58], ["O", -1.82, 1.84, 0.84], ["O", -1.82, -1.86, 0.81], ["O", 1.85, -1.83, 0.88], ["O", 1.85, 1.83, 0.88], ["Ti", -1.94, 1.95, -0.91], ["Ti", -1.92, -1.96, -0.96], ["Ti", 1.98, 1.95, -0.88], ["Ti", 1.96, -1.97, -0.88], ["Pb", 0.06, 0.07, -3.06], ["Pb", 0.03, 3.66, 1.75], ["Pb", 0.0, -3.73, 1.69]]}}}, "notes": {"on all the methods": ["Charges from +1 to −1 were calculated, in a supercell of 60 atoms whose images lie 9.7 Å apart. There, at one mean-value k-point, away from Γ, VASP relaxed 35 defect structures with PBEsol, and then, with r²SCAN, the best at each charge that the defect held. A relaxation stops, often at its first step in the second functional, once it is predicted to gain under 4 meV more in the first or 8 meV in the second (16 after its first step), and that gain is counted. One that runs out of steps may have up to 50 meV left. The size correction (after Kumagai and Oba) uses a static permittivity of 17 to 52 by axis. Of the structures in PBEsol, 24 began from random places, at a charge of +1. An earlier best structure at each such charge was also relaxed further in PBEsol, towards a tolerance of 0.2 meV. Where PBEsol left other forms near the best there, the lowest few were relaxed in r²SCAN too. That stage found no clearly lower state that is counted.", "Only its likeliest places and some random ones were calculated, so a lower one may have been missed.", "A guest that takes a host atom's site, and leaves that atom between the others, can count as this defect too, but the search often misses such forms. The values aren't compared with those of the two as separate defects, which may cost less.", "Only the nearest neighbours are listed, so longer bonds may be left out.", "Every value leaves out spin–orbit coupling, which in r²SCAN narrows the host's gap by 0.02 eV (1%).", "The host was relaxed with its symmetry kept. On a coarser k-mesh that both codes took, VASP's gap with the supercell's PAW files differs from our DFT code's in HSE06 by −0.065 eV (−2.1%), and in DD-RSH-CAM by −0.062 eV (−1.7%). The conduction-band bottom is set by our DFT code's gap, so depths below it from VASP's cells would change by as much against VASP's own.", "DD-RSH-CAM's share of exact exchange comes from the electronic permittivity in r²SCAN, and wasn't made self-consistent. Fitted to the screening in the random-phase approximation on r²SCAN's bands, its inverse range is 1.40 Å⁻¹.", "The search can still miss a lower structure. In 91 settled defects of a random sample, twelve further random starting structures at each charge that they held lowered the least energy at some Fermi level by over 0.1 eV in 11, in r²SCAN's first supercell. The median of those falls was 0.4 eV (17% of the gap), and the largest 1.9 eV. Counting unstable charges too, 27 of 424 states fell by over 0.1 eV. This record's search had one more round than was tested there, and how often that still misses a structure wasn't measured.", "To scale any error here, 0.1 eV is 3.3% of this crystal's gap in HSE06. The tests and other runs of ours that the methods' notes cite mostly used earlier builds of the programs."], "on r²SCAN": ["Aligned by the mean electrostatic potential, HSE06's valence-band top lies 0.37 eV below r²SCAN's, and its conduction-band bottom 0.55 eV above r²SCAN's, whose gap is 2.14 eV with the supercell's settings. Unless it is said below, a deep level stays put while those edges move, so its depth changes by that edge's shift.", "With r²SCAN, VASP also relaxed the states that are stable or nearly so in a larger supercell, of 115 atoms whose images lie 12.2 Å apart, and corrected them likewise. That changed their energies by +0.07 eV at +1. The results include those changes, while the structures are the first cell's. Any other charge takes the change of the nearest one that was repeated. Counting from the valence-band top, the first cell alone gave (+1/0) shallow, about 0.011 eV from the conduction-band bottom by a hydrogen-like model.", "The level (+1/0) is shallow: no deeper state of its electron was found by a search that began in PBEsol, and a hydrogen-like model with a calculated band mass of 1 free-electron masses binds it by roughly 0.011 eV.", "At a charge of +1, it has 8 O at 2.41 to 2.74 Å, 1 Pb at 2.58 Å and 4 Ti at 2.91 Å, and one Pb atom has moved 0.9 Å away from it.", "From its element at 0 K, whatever else that would form, it costs 1.68 eV less.", "O₂ is taken as no richer than at 1000 K and 1 bar, and all else is at 0 K.", "In such a compound of Pb and Ti, HSE06's gap may be too wide as well as too narrow, and the levels' depths err with it. The edges' error also passes into the formation energies of charged states, and of those with a shallow or localised carrier.", "The chemical potentials rest on energies at 0 K in r²SCAN, by our DFT code, of the elements, the host and any competing phases, each relaxed within its symmetry and searched for lower magnetic states in small cells. Those phases were picked from lists of known and predicted crystals by earlier calculations and learned potentials' estimates, so one may have been missed. Unmeasured cells that seem to be only the host with a little of the guest weren't counted.", "The potentials depend on a compound of which our lists have no measured structure. If it isn't really so stable, the defect would usually cost less."], "on HSE06": ["Our DFT code then relaxed the perfect cell and three of the defect's structures in HSE06, on the same lattice. The perfect cell's atoms moved by up to 0.04 Å, which gained 0.22 eV, and the defect's structures were given the same moves beforehand. The valence-band top and the gap of 3.12 eV are HSE06's by our DFT code for the crystal's own cell, whose atoms were relaxed likewise, but on a k-mesh and with its symmetry kept. That widened the gap by 0.06 eV.", "At each structure's end our DFT code searched for a lower electronic state, with the net spin free. The atoms were held in that search, so it can miss a state that is lower only once they have moved. For the states that count it found none more than 0.03 eV lower.", "At a charge of 0 the defect was also relaxed from the structure and spin that it has in DD-RSH-CAM, which gave the state that counts, whose gain on relaxing is from there.", "With r²SCAN, VASP also relaxed the states that are stable or nearly so in a larger supercell, of 115 atoms whose images lie 12.2 Å apart, and corrected them likewise. That changed their energies by +0.07 eV at +1. HSE06 wasn't run in that cell, and its energies at those charges are given the same changes. Any other charge takes the change of the nearest one that was repeated.", "As the Fermi level rises through the gap, the defect's charge goes from +1 to 0. (+1/0) lies 2.75 eV above the valence-band top and 0.37 eV below the conduction-band bottom. No negative state was found to be stable in the gap.", "Counting from the valence-band top, the study from r²SCAN's energies, in HSE06's gap of 3.06 eV on r²SCAN's structure, has (+1/0) shallow, about 0.011 eV from the conduction-band bottom by a hydrogen-like model.", "At a charge of +1, it has 8 O at 2.41 to 2.74 Å, 1 Pb at 2.61 Å and 4 Ti at 2.91 Å, and one Pb atom has moved 0.9 Å away from it. At a charge of 0, with one unpaired electron and 77% of the atoms' spin on one Ti, it has 8 O at 2.42 to 2.73 Å, 1 Pb at 2.63 Å and 4 Ti at 2.92 Å, and one Pb atom has moved 0.9 Å away from it.", "The defect's own relaxation in HSE06 gained 0.02 eV at +1 and 0.03 eV at 0.", "At a charge of 0 the defect can capture a hole from the valence-band top, which frees 2.75 eV. The atoms then move, by 2.1 amu^½ Å in mass-weighted distance, and give 0.76 eV to phonons, so the emission peaks at 1.99 eV. Of that relaxation, 0.09 eV is the correction for the cell's size, mostly for the ions' polarisation beyond it. The motion and its forces are only those within the cell. By the forces that set off that motion, the phonons' mean energy is 78 meV, and so the Huang–Rhys factor is 9.7. That makes the band 0.57 eV wide at half its height in the cold, and 0.60 eV at 300 K. The two states' parabolas cross 1.3 eV up, which is the classical barrier to capture without light. Any error in HSE06's gap passes into these energies. Stiff modes rule the phonons' mean energy, so the Huang–Rhys factor is a lower bound. This hybrid's light, as it's calculated here, wasn't checked against measurement.", "In such a compound of Pb and Ti, HSE06's gap may be too wide as well as too narrow, and the levels' depths err with it."], "on DD-RSH-CAM": ["Our DFT code then relaxed the perfect cell and two of the defect's structures in DD-RSH-CAM, on the same lattice. The perfect cell's atoms moved by up to 0.05 Å, which gained 0.43 eV, and the defect's structures were given the same moves beforehand. The valence-band top and the gap of 3.86 eV are DD-RSH-CAM's by our DFT code for the crystal's own cell, whose atoms were relaxed likewise, but on a k-mesh and with its symmetry kept. That widened the gap by 0.10 eV. DD-RSH-CAM's share of exact exchange falls from 100% at short range to 17% at long range, which is the inverse of the crystal's electronic permittivity, and is half way between at 0.3 Å. Where a band edge is made of d levels whose shell isn't full, DD-RSH-CAM's gap can be far too wide: by 1 to 3 eV in the monoxides from MnO to NiO (Liu et al., 2020, J. Phys.: Condens. Matter 32, 015502). In our tests it is 0.7 eV too wide in TiO₂, whose shell is empty, and in LiCoO₂, whose cobalt has no moment, it is 6.5 eV where HSE06 gives 4.2.", "At each structure's end our DFT code searched for a lower electronic state, with the net spin free. The atoms were held in that search, so it can miss a state that is lower only once they have moved. For the states that count it found none more than 0.03 eV lower.", "With r²SCAN, VASP also relaxed the states that are stable or nearly so in a larger supercell, of 115 atoms whose images lie 12.2 Å apart, and corrected them likewise. That changed their energies by +0.07 eV at +1. DD-RSH-CAM wasn't run in that cell, and its energies at those charges are given the same changes. Any other charge takes the change of the nearest one that was repeated.", "As the Fermi level rises through the gap, the defect's charge goes from +1 to 0. (+1/0) lies 2.81 eV above the valence-band top and 1.05 eV below the conduction-band bottom. No negative state was found to be stable in the gap.", "Counting from the valence-band top, the study from r²SCAN's energies, in HSE06's gap of 3.1 eV, has (+1/0) shallow, about 0.011 eV from the conduction-band bottom by a hydrogen-like model.", "At a charge of +1, it has 8 O at 2.41 to 2.74 Å, 1 Pb at 2.62 Å and 4 Ti at 2.92 Å, and one Pb atom has moved 0.9 Å away from it. At a charge of 0, with one unpaired electron and 83% of the atoms' spin on one Ti, it has 8 O at 2.42 to 2.73 Å, 1 Pb at 2.65 Å and 4 Ti at 2.92 Å, and one Pb atom has moved 0.9 Å away from it.", "The defect's own relaxation in DD-RSH-CAM gained 0.03 eV at +1 and 0.61 eV at 0.", "At a charge of 0 the defect can capture a hole from the valence-band top, which frees 2.81 eV. The atoms then move, by 2.3 amu^½ Å in mass-weighted distance, and give 0.90 eV to phonons, so the emission peaks at 1.91 eV. Of that relaxation, 0.09 eV is the correction for the cell's size, mostly for the ions' polarisation beyond it. The motion and its forces are only those within the cell. By the forces that set off that motion, the phonons' mean energy is 79 meV, and so the Huang–Rhys factor is 11. That makes the band 0.63 eV wide at half its height in the cold, and 0.66 eV at 300 K. The two states' parabolas cross 1.0 eV up, which is the classical barrier to capture without light. Any error in DD-RSH-CAM's gap passes into these energies. Stiff modes rule the phonons' mean energy, so the Huang–Rhys factor is a lower bound. This hybrid's light, as it's calculated here, wasn't checked against measurement."]}, "run_times": ["HSE06 single point, with a search for lower states, in our DFT code, 2 runs (60 to 61 atoms): 192 to 396 s each on 8 vCPUs (AMD EPYC, Intel Xeon).", "HSE06 relaxation, with a search for lower states, in our DFT code, 4 runs (60 to 61 atoms): 192 to 1,605 s each on 8 vCPUs (AMD EPYC, Intel Xeon).", "HSE06 band edges of the host in our DFT code (5 atoms): 8 s on 16 vCPUs (AMD EPYC).", "HSE06 relaxation of the host's own cell in our DFT code (5 atoms): 46 s on 8 vCPUs (Intel Xeon).", "HSE06 band edges of the host in our DFT code (5 atoms): 23 s on 8 vCPUs (Intel Xeon).", "DD-RSH-CAM single point, with a search for lower states, in our DFT code, 2 runs (60 to 61 atoms): 200 to 433 s each on 8 vCPUs (AMD EPYC).", "DD-RSH-CAM relaxation, with a search for lower states, in our DFT code, 3 runs (60 to 61 atoms): 430 to 3,363 s each on 8 vCPUs (AMD EPYC).", "DD-RSH-CAM band edges of the host in our DFT code (5 atoms): 13 s on 16 vCPUs (AMD EPYC).", "DD-RSH-CAM relaxation of the host's own cell in our DFT code (5 atoms): 74 s on 8 vCPUs (Intel Xeon).", "DD-RSH-CAM band edges of the host in our DFT code (5 atoms): 29 s on 8 vCPUs (AMD EPYC).", "HSE06 single point of a reference in our DFT code (1 atoms): 16 s on 8 vCPUs (AMD EPYC).", "r²SCAN single point, with a search for lower states, in our DFT code, 2 runs (60 to 61 atoms): 57 s each on 8 vCPUs (AMD EPYC, Intel Xeon).", "r²SCAN single point of a reference in our DFT code (1 atoms): 4 s on 8 vCPUs (AMD EPYC)."]}